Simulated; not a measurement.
{"formula": "HfS2", "space_group": "P-3m1", "property": "one free layer's structure and bands, and the energy to peel it off the crystal", "method": {"name": "r²SCAN+rVV10, with HSE06 for the gap that is marked so", "program": "dft", "known_error": "In our tests its exfoliation energies lay within the wide scatter of measurements for three crystals and 35% under the one measurement for a fourth, the gaps of 11 monolayers were on average a fifth narrower than tunnelling spectra give on a substrate (which itself narrows them), and the ionisation energies of three dichalcogenides were within 0.15 eV of the usual values on a substrate, so that with the narrow gaps their affinities came out 0.4 to 0.6 eV too large, while wide-gap BN's ionisation energy was 1.5 eV too small. Those tests were all without HSE06."}, "notes": ["The layer's other figures leave out spin–orbit coupling.", "The shortest contact between the crystal's layers is S–S.", "The layer was relaxed with about 14 Å of vacuum between its images, keeping its symmetry, and wasn't tested for distortions or unstable vibrations. Its cell is converged to about 0.3% by its stress, with any steps made between relaxations in fixed cells.", "The space group and the ground state are the bulk crystal's, as are the sizes of the errors in the later notes, though their warnings about the method hold for the layer too.", "The remaining notes are on the crystal's structure and ground state.", "A crystal with this formula and space group has been made, but this one began from another, predicted structure, and needn't have the same arrangement of atoms.", "The gap in r²SCAN+rVV10 is typically 20 to 30% too narrow, by our tests."], "caution": "Some of these results are doubtful; see the notes after them.", "structure": {"free_layer": {"layer_group_in_its_standard_setting": "p-3m1", "cell": {"a": 3.63, "b": 3.63, "gamma": 120.0}, "columns": ["element", "x", "y", "height_Å"], "atoms": [["Hf", 0.0, 0.0, 0.0], ["S", 0.3333, 0.6667, -1.438], ["S", 0.6667, 0.3333, 1.438]], "relaxed_in": "r²SCAN+rVV10"}, "bulk_crystal": {"cell": {"a": 3.63, "c": 5.88}, "sites": [["Hf", "1a", 0, 0, 0], ["S", "2d", "1/3", "2/3", 0.2446]], "relaxed_in": "r²SCAN+rVV10", "starting_structure": "a guess, made by putting other elements into another crystal's structure, and relaxing or resizing it with learned potentials"}}, "values": {"exfoliation_energy_meV_per_Å2": 18.0, "exfoliation_energy_meV_per_atom": 68, "layer_band_gap_eV": 1.62, "layer_gap_is_direct": false, "layer_least_direct_gap_eV": 2.4, "layer_valence_top_at": "Γ", "layer_conduction_bottom_at": "M", "layer_band_gap_hse06_eV": 2.13, "layer_band_gap_with_spin_orbit_eV": 1.55, "layer_ionisation_energy_eV": 6.7, "layer_electron_affinity_eV": 5.08, "layer_magnetic_order": "none", "layer_thickness_between_outermost_nuclei_Å": 2.88, "layer_strain_when_freed_percent": 0.0, "layer_spacing_in_the_crystal_Å": 5.88, "shortest_contact_between_layers_Å": 3.66}, "ground_state": {"method": "r²SCAN+rVV10", "program": "dft", "energy_above_hull_meV_per_atom": 0, "magnetic_order": "none"}, "notes_on_the_results": {"notes": ["Where the edges lie is less sure than the gap, since other valleys may come close.", "In HSE06, by the DFT code, at the same positions and without spin–orbit coupling, the layer's gap is 2.13 eV, indirect by 0.90 eV. The crystal's gap in HSE06 is 1.86 eV.", "In the DFT code's r²SCAN+rVV10, the layer's gap is 1.55 eV with spin–orbit coupling and 1.62 eV without.", "The remaining notes are on the crystal's structure and ground state.", "The crystal's relaxation began in space group P-3m1 with 9 atoms in the primitive cell, and ended within 0.03 Å of a smaller cell in that group.", "Only estimates put some other structures of this formula higher, so one may still be lower. They rest on stored DFT results in the DFT code's r²SCAN, shifted by a fit to the scale of the DFT code's r²SCAN+rVV10. Only the shift depends on structures that a learned potential relaxed."]}, "run_times": {"this_property": ["r²SCAN+rVV10 single point, 7 runs (3 atoms): from 4 s to 7 s (both of those: 245 k-points) on 4 vCPUs, summing to 35 s.", "r²SCAN+rVV10 relaxation in a fixed cell, 2 runs (3 atoms, 49 k-points, cell with vacuum): 5 s (2 steps) and 9 s (4 steps) on 4 vCPUs (AMD EPYC).", "r²SCAN+rVV10 single point with band energies, 4 runs (3 atoms, 49 k-points, cell with vacuum): from 6 s to 7 s (both of those: bands at 8 k-points) on 4 vCPUs (AMD EPYC), summing to 26 s.", "HSE06 single point with band energies, 2 runs (3 atoms): 11 s (288 k-points, bands at 5 k-points) and 14 s (98 k-points, bands at 4 k-points, cell with vacuum) on 16 vCPUs (AMD EPYC).", "r²SCAN+rVV10+SOC single point with band energies (3 atoms, 36 k-points, bands at 10 k-points, cell with vacuum): 10 s on 4 vCPUs (AMD EPYC).", "Together these used 12 vCPU-minutes."]}}